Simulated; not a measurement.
{"formula": "CsNp2S5", "space_group": "Immm", "property": "magnetic ground state among collinear orders", "method": {"name": "r²SCAN+rVV10", "program": "dft", "known_error": "On compounds of Ce, Yb and the actinides in our tests, it told rightly whether a magnet has a net moment or is an antiferromagnet in 29 of 41, and gave moments to 30 of 43 that have no magnetic order."}, "notes": ["The moments are spins alone, and a site's is that within a sphere whose radius is about 0.4 of its atom's shortest bond.", "A label such as S1 counts that element's sites, in the structure's order.", "A partly filled 5f shell has several states in r²SCAN, and a calculation can end in one that is up to 0.1 eV per atom above the lowest, with another gap and another ranking of the magnetic orders.", "The moments on neptunium are the spins alone, without the orbital moment, which opposes the spin and is usually as large or larger. The real moments on neptunium, and their order, may be quite different, or they may vanish.", "r²SCAN puts the filled 5f levels of neptunium too high and the empty ones too low, so the real gap may be much wider than r²SCAN's."], "caution": "Some of these results are doubtful; see the notes after them.", "values": {"magnetic_order": "ferromagnetic", "kind_of_order_is_decided_in_this_method": true, "net_moment_μB_per_formula_unit": 5.0, "magnetisation_T": 0.28, "site_moments_μB": {"Np": [2.85, 2.68], "S1": -0.33, "S2": -0.15}, "list_of_orders": [{"order": "parallel spins", "energy_meV_per_magnetic_atom": 0}, {"order": "spins opposed in none of the Np–Np pairs at 4.18 Å, half at 4.43 Å and none at 5.27 Å", "energy_meV_per_magnetic_atom": 17.6}, {"order": "spins opposed in none of the Np–Np pairs at 4.18 Å, 1/4 at 4.43 Å and half at 5.27 Å", "energy_meV_per_magnetic_atom": 28}, {"order": "spins opposed in none of the Np–Np pairs at 4.18 Å, all at 4.43 Å and none at 5.27 Å", "energy_meV_per_magnetic_atom": 32}, {"order": "spins opposed in none of the Np–Np pairs at 4.18 Å, none at 4.43 Å and all at 5.27 Å", "energy_meV_per_magnetic_atom": 40}]}, "structure": {"cell": {"a": 4.179, "b": 6.896, "c": 14.197}, "sites": [["Cs", "2a", 0, 0, 0], ["Np", "4j", 0.5, 0, 0.3143], ["S", "2d", 0.5, 0, 0.5], ["S", "8l", 0, 0.2466, 0.3398]], "relaxed_in": "r²SCAN+rVV10", "starting_structure": "a calculated one from the Alexandria database"}, "ground_state": {"method": "r²SCAN+rVV10", "program": "dft", "energy_above_hull_meV_per_atom": null}, "notes_on_the_results": {"notes": ["By their coarse meshes of k-points, the list's energies can be several meV off.", "The pairs that S bridges at over 140° are Np–S–Np at 5.27 Å (180°).", "This is the lowest state found from 14 collinear starts. The list's distances and energies, per Np, are from rougher runs with fewer k-points, on the structure relaxed from parallel spins. With the two compared states relaxed and with the full k-points, the best other state lies 17.6 meV per Np higher. The list leaves out further states, from +41 up.", "An order of the f orbitals shifts atoms by up to 0.03 Å, which is averaged out in the structure that is given. Before that averaging, half of Np has 7 S at 2.68 to 2.81 Å and half has 7 S at 2.60 to 2.80 Å.", "The f electrons can settle in several states here, and a plain start needn't reach the lowest. So after a first relaxation and search of the magnetic orders, the DFT code searched for it, on coarse settings and with no symmetry imposed. The r²SCAN+rVV10 structure and order were then found again, starting from that search's orbitals, which may have less symmetry than the structure that is given. A lower state may still exist, as in a larger cell. The starts and orders that this record tells of are the second search's. Each search of the orbitals was also tried with a negligible U, of 10⁻⁶ eV, which can change where it ends. The crystal isn't compared with competing phases, since their orbitals weren't searched in that way. The ground state wasn't run with spin–orbit coupling, since such a run can't be started from chosen orbitals here."]}}